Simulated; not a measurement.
{"material": "amorphous Al₂O₃ on monolayer WSe₂", "family": "amorphous insulators on monolayer channels", "design": {"channel": "WSe2", "host": "Al", "guest": null, "share": 0.4, "nitrogen": 0}, "what": "one periodic stack of amorphous Al₂O₃ and monolayer WSe₂, with two interfaces", "formula": "Al58W12H8O91Se24", "method": "A stack is periodic, with one perfect trigonal prismatic sheet of 12 formula units between the two faces of a film of the insulator. The film was melted and quenched alone by the learned potential PET-MAD, with every mass set to 25 u, and four hydrogens on each face, which extra anions balance (two H₂O in an oxide). Restraints kept it within 21 Å, the anions apart, and each hydrogen on an anion near its face. That potential, with D3's dispersion, laid the sheet on the film and set the stack's height. Then r²SCAN+rVV10 relaxed its atoms for up to about eight steps at Γ, and r²SCAN at one other k-point lined up the sheet and the film's middle by the potentials at their atoms. The insulator's edges are medians over 6 cells of the glass alone, which PET-MAD quenched and r²SCAN relaxed. They are from PBE0 with 1/ε∞ of exact exchange, in one snapshot of PET-MAD's zero-point and 300 K vibrations. The sheet is cut from the 2H crystal, as r²SCAN+rVV10 relaxes that. Its edges are the free sheet's in HSE06, each moved as spin–orbit coupling moves r²SCAN's. The code is our DFT code, but for the crystal, the spin–orbit shifts and the glass's ε∞, which are VASP's.", "check_against_measurements": {"summary": "This method failed its check, against 20 barriers for holes by photoemission on MoS₂ and WS₂ of one or more layers. A change of insulator was 1.31 eV off (root mean square), where 0.5 was allowed and predicting no change gives 1.28. The values were 1.0 eV off, and the worst, one each of TiO₂ and ZnO, 2.5 eV. Three changes of channel on silica were 0.95 eV off, against 0.57. Six conduction edges by internal photoemission were from 0.4 eV too low to 1.4 eV too high. These figures are from before hydrogen was tethered to the anions in the melt. The channel's gap, which the barrier for electrons subtracts, is unchecked, as are the density, the permittivity and the bonds.", "properties": {}}, "caveats": ["The barriers rest on the dipoles of the film's faces, which the potential and the assumed amount of hydrogen set, and the standard errors leave that out. The potential feels no long-range field, and nothing keeps a film unpolarised. So a stack's barriers are for the film's middle, between faces whose own can differ by 2 eV. An insulator that is grown on a sheet may meet it quite differently, and its screening of the sheet's gap isn't included.", "A stack has a gap if r²SCAN gives it over 0.3 eV at its one k-point. The others are averaged in, and the mean is unsound if they are the majority.", "By our own rule, a cell is partly crystallised if its cations' strongest Bragg peak is over half a perfect crystal's. Glassy ones have 0.15 to 0.4 of it, and some lie between.", "The hybrid's gaps of these glasses can miss those of real films by about 2 eV either way. Silica's is 9.9 eV against a measured 8.9 (Afanas'ev and Stesmans, 2000).", "The quick quench leaves defects in some films, such as molecules of water, or silicon with under four anions."], "this_stack": {"electron_barrier_ev": 1.209, "hole_barrier_ev": 4.278, "r2scan_gap_at_one_k_point_ev": 2.275}, "mean_of_all_stacks": {"electron_barrier_ev": 1.333, "hole_barrier_ev": 4.154, "percent_with_a_gap": 100.0}, "partly_crystallised": false, "strongest_bragg_peak_of_the_cations": 0.191, "closest_pair_across_without_hydrogen": {"atoms": "Se–O", "angstrom": 2.91}, "hydrogens_on_no_anion": 0, "quench_ps": 14.4, "structure_from_learned_potential": {"lattice_angstrom": [[11.424, 0.0, 0.0], [-5.712, 9.894, 0.0], [0.0, 0.0, 26.31]], "sites_fractional": [["W", 0.1697, 0.6646, 0.0675], ["Se", 0.8366, 0.3317, 0.0036], ["Se", 0.8358, 0.3316, 0.1301], ["W", 0.3362, 0.999, 0.0664], ["Se", 0.0044, 0.6647, 0.0046], ["Se", 0.0014, 0.6645, 0.1297], ["W", 0.1695, 0.1661, 0.0663], ["Se", 0.8351, 0.8329, 0.005], ["Se", 0.8369, 0.8328, 0.1301], ["W", 0.336, 0.4985, 0.0671], ["Se", 0.002, 0.1651, 0.0035], ["Se", 0.0035, 0.1655, 0.1303], ["W", 0.5028, 0.8319, 0.0672], ["Se", 0.1696, 0.4987, 0.0039], ["Se", 0.1693, 0.4978, 0.1307], ["W", 0.5028, 0.3327, 0.0666], ["Se", 0.1689, 0.9979, 0.0032], ["Se", 0.1695, 0.9998, 0.1291], ["W", 0.6684, 0.6655, 0.0676], ["Se", 0.3366, 0.3328, 0.0033], ["Se", 0.3359, 0.3314, 0.1299], ["W", 0.8357, 0.9998, 0.0673], ["Se", 0.5027, 0.6653, 0.0038], ["Se", 0.5022, 0.6653, 0.1307], ["W", 0.6698, 0.165, 0.0668], ["Se", 0.3358, 0.831, 0.0039], ["Se", 0.3362, 0.833, 0.1301], ["W", 0.8358, 0.4978, 0.0667], ["Se", 0.5031, 0.1656, 0.0034], ["Se", 0.503, 0.1658, 0.1293], ["W", 0.0031, 0.832, 0.0668], ["Se", 0.6701, 0.5003, 0.0037], ["Se", 0.6693, 0.4988, 0.1302], ["W", 0.0027, 0.3314, 0.0671], ["Se", 0.6689, 0.998, 0.0037], ["Se", 0.6689, 0.9988, 0.1306], ["Al", 0.1704, 0.3372, 0.3742], ["O", 0.9359, 0.8286, 0.6066], ["Al", 0.4045, 0.8214, 0.335], ["O", 0.9223, 0.3145, 0.5678], ["Al", 0.3747, 0.2021, 0.6303], ["Al", 0.7442, 0.2366, 0.5637], ["Al", 0.1791, 0.8658, 0.7131], ["O", 0.681, 0.4966, 0.3138], ["O", 0.5686, 0.4697, 0.8388], ["Al", 0.3416, 0.8225, 0.4574], ["O", 0.6862, 0.6083, 0.5716], ["Al", 0.0332, 0.0908, 0.5112], ["O", 0.7642, 0.2987, 0.7016], ["O", 0.3134, 0.822, 0.3886], ["Al", 0.1055, 0.1749, 0.6719], ["Al", 0.8882, 0.0254, 0.7354], ["Al", 0.1881, 0.7544, 0.8135], ["O", 0.4411, 0.2144, 0.3457], ["Al", 0.3432, 0.1963, 0.4025], ["O", 0.1482, 0.5506, 0.574], ["O", 0.3964, 0.3853, 0.6618], ["O", 0.5063, 0.0008, 0.3176], ["Al", 0.395, 0.0675, 0.3084], ["O", 0.3014, 0.1809, 0.8007], ["O", 0.8708, 0.214, 0.458], ["O", 0.9809, 0.4943, 0.4904], ["Al", 0.3344, 0.5513, 0.2992], ["O", 0.1425, 0.7598, 0.4498], ["O", 0.5748, 0.4581, 0.4002], ["O", 0.793, 0.4084, 0.793], ["O", 0.7787, 0.0021, 0.2907], ["O", 0.4571, 0.6282, 0.4184], ["Al", 0.6807, 0.4032, 0.4323], ["O", 0.6284, 0.4608, 0.4876], ["O", 0.6454, 0.1391, 0.6122], ["O", 0.8307, 0.678, 0.8082], ["O", 0.9558, 0.0833, 0.5702], ["Al", 0.804, 0.4699, 0.69], ["Al", 0.8713, 0.7693, 0.7475], ["O", 0.6655, 0.4422, 0.6507], ["Al", 0.6473, 0.6192, 0.2871], ["O", 0.4145, 0.4759, 0.4906], ["Al", 0.0407, 0.2644, 0.5766], ["O", 0.992, 0.966, 0.7717], ["O", 0.4783, 0.647, 0.848], ["Al", 0.8995, 0.1084, 0.4161], ["O", 0.9815, 0.5701, 0.6745], ["O", 0.3424, 0.7008, 0.2887], ["Al", 0.9623, 0.7263, 0.8509], ["Al", 0.8714, 0.943, 0.6128], ["O", 0.76, 0.0773, 0.7458], ["O", 0.5501, 0.3639, 0.7511], ["O", 0.7334, 0.0453, 0.3938], ["O", 0.5015, 0.9763, 0.6877], ["O", 0.2354, 0.0238, 0.4176], ["O", 0.5187, 0.5633, 0.7531], ["O", 0.3616, 0.9597, 0.4981], ["Al", 0.1, 0.3373, 0.7778], ["O", 0.7597, 0.7425, 0.3343], ["O", 0.9008, 0.7257, 0.4921], ["Al", 0.4975, 0.3978, 0.3406], ["Al", 0.4684, 0.78, 0.8253], ["O", 0.9317, 0.0388, 0.6686], ["Al", 0.8343, 0.642, 0.3548], ["O", 0.9668, 0.6427, 0.5805], ["O", 0.923, 0.9959, 0.4586], ["O", 0.2595, 0.3869, 0.805], ["O", 0.4107, 0.846, 0.5826], ["O", 0.3833, 0.2172, 0.4695], ["Al", 0.8634, 0.7068, 0.5579], ["Al", 0.5826, 0.8043, 0.4166], ["O", 0.3677, 0.0929, 0.2462], ["Al", 0.1665, 0.8589, 0.3918], ["O", 0.9184, 0.7402, 0.9113], ["O", 0.706, 0.8516, 0.5934], ["O", 0.0583, 0.2076, 0.7337], ["O", 0.2083, 0.1155, 0.6518], ["O", 0.7641, 0.5816, 0.7259], ["O", 0.4694, 0.1895, 0.6818], ["O", 0.2041, 0.8248, 0.6511], ["Al", 0.589, 0.7241, 0.7258], ["O", 0.5744, 0.1373, 0.7664], ["Al", 0.4345, 0.5064, 0.812], ["Al", 0.0182, 0.739, 0.6396], ["O", 0.1304, 0.823, 0.2245], ["O", 0.1474, 0.3164, 0.6288], ["Al", 0.8068, 0.8696, 0.2831], ["Al", 0.6486, 0.4392, 0.5852], ["O", 0.2208, 0.9318, 0.3259], ["Al", 0.0864, 0.8547, 0.2821], ["O", 0.5844, 0.6443, 0.6674], ["Al", 0.1371, 0.5891, 0.7064], ["Al", 0.6615, 0.9949, 0.3319], ["Al", 0.458, 0.3556, 0.5098], ["O", 0.1413, 0.0319, 0.5189], ["O", 0.0355, 0.1765, 0.3778], ["O", 0.7692, 0.4019, 0.5614], ["O", 0.699, 0.7466, 0.441], ["O", 0.3223, 0.677, 0.4942], ["O", 0.7639, 0.8374, 0.7338], ["O", 0.0849, 0.4825, 0.7602], ["Al", 0.2698, 0.0409, 0.4848], ["Al", 0.9623, 0.4605, 0.8078], ["O", 0.3902, 0.0574, 0.5971], ["Al", 0.5531, 0.4765, 0.6977], ["Al", 0.7672, 0.2382, 0.7664], ["O", 0.9916, 0.9428, 0.2839], ["Al", 0.6073, 0.1608, 0.674], ["O", 0.5341, 0.9081, 0.4511], ["O", 0.8413, 0.5434, 0.4107], ["O", 0.1871, 0.4262, 0.3203], ["O", 0.0963, 0.2756, 0.5118], ["Al", 0.3214, 0.5424, 0.4604], ["O", 0.163, 0.432, 0.4314], ["Al", 0.3107, 0.4741, 0.6422], ["O", 0.5923, 0.9585, 0.8267], ["Al", 0.4802, 0.0139, 0.5512], ["O", 0.9279, 0.2891, 0.8079], ["O", 0.2783, 0.0096, 0.7468], ["Al", 0.5661, 0.5653, 0.4476], ["O", 0.1871, 0.7369, 0.7464], ["O", 0.7131, 0.7387, 0.2401], ["O", 0.5067, 0.8002, 0.7559], ["Al", 0.44, 0.1835, 0.7506], ["Al", 0.6931, 0.495, 0.7879], ["O", 0.473, 0.3178, 0.5731], ["O", 0.5566, 0.8236, 0.352], ["Al", 0.9746, 0.6326, 0.4589], ["O", 0.6452, 0.2401, 0.4263], ["Al", 0.1591, 0.0157, 0.7909], ["Al", 0.9761, 0.4975, 0.5611], ["O", 0.0058, 0.8048, 0.7029], ["O", 0.3289, 0.7869, 0.8432], ["Al", 0.67, 0.111, 0.4497], ["O", 0.0319, 0.6157, 0.8397], ["O", 0.4123, 0.5963, 0.5901], ["O", 0.3201, 0.3265, 0.3789], ["Al", 0.5756, 0.9791, 0.7532], ["O", 0.9727, 0.7991, 0.3934], ["Al", 0.595, 0.6835, 0.603], ["O", 0.1189, 0.865, 0.8265], ["O", 0.9706, 0.685, 0.3076], ["O", 0.2604, 0.5688, 0.6779], ["Al", 0.8806, 0.8258, 0.444], ["O", 0.4692, 0.5159, 0.2998], ["Al", 0.0206, 0.3614, 0.4755], ["Al", 0.379, 0.922, 0.6368], ["O", 0.6373, 0.1174, 0.5173], ["Al", 0.3165, 0.6695, 0.5638], ["H", 0.9629, 0.6146, 0.2853], ["H", 0.2216, 0.8899, 0.2155], ["H", 0.4353, 0.1316, 0.22], ["H", 0.029, 0.0248, 0.3042], ["H", 0.6036, 0.5306, 0.8674], ["H", 0.568, 0.0095, 0.8491], ["H", 0.2879, 0.2604, 0.8055], ["H", 0.8523, 0.7677, 0.9158]]}, "structure_after_r2scan": {"lattice_angstrom": [[11.424, 0.0, 0.0], [-5.712, 9.894, 0.0], [0.0, 0.0, 26.31]], "sites_fractional": [["W", 0.1713, 0.6676, 0.0697], ["Se", 0.8386, 0.3344, 0.0053], ["Se", 0.8381, 0.3352, 0.1323], ["W", 0.3374, 0.0017, 0.0688], ["Se", 0.0066, 0.6675, 0.0057], ["Se", 0.0019, 0.6659, 0.132], ["W", 0.1716, 0.168, 0.0688], ["Se", 0.8375, 0.8364, 0.0067], ["Se", 0.8394, 0.8357, 0.1324], ["W", 0.3383, 0.5021, 0.0693], ["Se", 0.0049, 0.1687, 0.0057], ["Se", 0.0057, 0.1688, 0.1328], ["W", 0.5057, 0.8351, 0.0693], ["Se", 0.1719, 0.5021, 0.0058], ["Se", 0.1718, 0.5016, 0.1332], ["W", 0.5052, 0.336, 0.0688], ["Se", 0.1711, 0.0011, 0.005], ["Se", 0.1706, 0.0011, 0.1323], ["W", 0.6709, 0.6684, 0.0695], ["Se", 0.3381, 0.3355, 0.0055], ["Se", 0.3383, 0.3348, 0.1325], ["W", 0.8381, 0.0029, 0.0695], ["Se", 0.5048, 0.6685, 0.0057], ["Se", 0.5049, 0.6683, 0.1331], ["W", 0.6719, 0.1678, 0.0689], ["Se", 0.338, 0.8343, 0.0059], ["Se", 0.3392, 0.8358, 0.1323], ["W", 0.8375, 0.5011, 0.0684], ["Se", 0.5049, 0.1685, 0.0055], ["Se", 0.5053, 0.169, 0.1317], ["W", 0.0052, 0.8344, 0.0687], ["Se", 0.6713, 0.5029, 0.0052], ["Se", 0.6717, 0.5019, 0.1326], ["W", 0.0055, 0.3354, 0.0693], ["Se", 0.6715, 0.0013, 0.0055], ["Se", 0.6716, 0.0019, 0.1331], ["Al", 0.1738, 0.3413, 0.3748], ["O", 0.9343, 0.8284, 0.6061], ["Al", 0.4066, 0.8245, 0.3343], ["O", 0.9213, 0.3154, 0.5687], ["Al", 0.3734, 0.203, 0.6307], ["Al", 0.7434, 0.2373, 0.5633], ["Al", 0.1759, 0.8647, 0.7133], ["O", 0.6814, 0.4981, 0.314], ["O", 0.5666, 0.4683, 0.8387], ["Al", 0.3433, 0.825, 0.4571], ["O", 0.6858, 0.6082, 0.5722], ["Al", 0.031, 0.0912, 0.5102], ["O", 0.7626, 0.2984, 0.7018], ["O", 0.3176, 0.8245, 0.3886], ["Al", 0.1037, 0.1747, 0.6718], ["Al", 0.8863, 0.0248, 0.7352], ["Al", 0.1849, 0.753, 0.8137], ["O", 0.4416, 0.215, 0.3458], ["Al", 0.3427, 0.1967, 0.4022], ["O", 0.1484, 0.5512, 0.5729], ["O", 0.3955, 0.3854, 0.6617], ["O", 0.508, 0.0025, 0.3155], ["Al", 0.3945, 0.0681, 0.3081], ["O", 0.2998, 0.1793, 0.8018], ["O", 0.8685, 0.214, 0.4585], ["O", 0.9803, 0.4948, 0.4899], ["Al", 0.3366, 0.5545, 0.2992], ["O", 0.1437, 0.7597, 0.4492], ["O", 0.5756, 0.4604, 0.3998], ["O", 0.7901, 0.4065, 0.7934], ["O", 0.7844, 0.0014, 0.29], ["O", 0.4565, 0.6298, 0.418], ["Al", 0.6801, 0.4044, 0.432], ["O", 0.627, 0.4618, 0.4873], ["O", 0.6445, 0.1413, 0.6121], ["O", 0.8294, 0.6769, 0.8077], ["O", 0.9548, 0.0833, 0.5696], ["Al", 0.8028, 0.4694, 0.6901], ["Al", 0.8696, 0.7688, 0.7476], ["O", 0.6638, 0.4401, 0.6508], ["Al", 0.6486, 0.6204, 0.2864], ["O", 0.4146, 0.478, 0.4904], ["Al", 0.0395, 0.2645, 0.5763], ["O", 0.99, 0.9659, 0.7716], ["O", 0.4758, 0.6463, 0.8477], ["Al", 0.8974, 0.1097, 0.4159], ["O", 0.9802, 0.5696, 0.6745], ["O", 0.3441, 0.7034, 0.2882], ["Al", 0.959, 0.7242, 0.8514], ["Al", 0.8705, 0.9434, 0.6124], ["O", 0.7585, 0.0769, 0.7451], ["O", 0.548, 0.3626, 0.7511], ["O", 0.7343, 0.0515, 0.3918], ["O", 0.5005, 0.9764, 0.6874], ["O", 0.237, 0.0238, 0.417], ["O", 0.5179, 0.5625, 0.7533], ["O", 0.3619, 0.9611, 0.4978], ["Al", 0.0979, 0.3366, 0.7779], ["O", 0.769, 0.7464, 0.3319], ["O", 0.9003, 0.7252, 0.4916], ["Al", 0.4984, 0.3991, 0.3404], ["Al", 0.4668, 0.7796, 0.8249], ["O", 0.93, 0.0383, 0.6683], ["Al", 0.8368, 0.6414, 0.3536], ["O", 0.9661, 0.6425, 0.5804], ["O", 0.9198, 0.9954, 0.4581], ["O", 0.2575, 0.3866, 0.805], ["O", 0.4098, 0.8473, 0.5827], ["O", 0.3806, 0.218, 0.4695], ["Al", 0.8625, 0.7063, 0.5573], ["Al", 0.5829, 0.8054, 0.416], ["O", 0.3515, 0.0926, 0.2484], ["Al", 0.167, 0.8588, 0.3911], ["O", 0.9111, 0.7313, 0.9118], ["O", 0.7046, 0.8518, 0.5931], ["O", 0.0566, 0.2079, 0.7334], ["O", 0.2064, 0.1156, 0.6514], ["O", 0.7611, 0.58, 0.7257], ["O", 0.4673, 0.1882, 0.682], ["O", 0.2024, 0.8256, 0.6511], ["Al", 0.5873, 0.7228, 0.7258], ["O", 0.5726, 0.136, 0.7665], ["Al", 0.4329, 0.5055, 0.8122], ["Al", 0.0164, 0.7391, 0.6393], ["O", 0.1406, 0.7914, 0.2264], ["O", 0.146, 0.3161, 0.6285], ["Al", 0.8128, 0.8696, 0.28], ["Al", 0.6476, 0.4388, 0.5853], ["O", 0.2216, 0.9272, 0.3254], ["Al", 0.0955, 0.8461, 0.2785], ["O", 0.5843, 0.644, 0.6675], ["Al", 0.1349, 0.5883, 0.7066], ["Al", 0.6649, 0.996, 0.3298], ["Al", 0.4571, 0.3568, 0.5096], ["O", 0.1375, 0.0302, 0.5173], ["O", 0.0385, 0.1838, 0.3812], ["O", 0.7677, 0.4022, 0.5606], ["O", 0.6992, 0.747, 0.4396], ["O", 0.3258, 0.6814, 0.4945], ["O", 0.762, 0.8366, 0.7337], ["O", 0.0826, 0.4818, 0.7603], ["Al", 0.2689, 0.0413, 0.4845], ["Al", 0.9595, 0.4589, 0.8081], ["O", 0.389, 0.0583, 0.5968], ["Al", 0.5525, 0.4758, 0.6978], ["Al", 0.7652, 0.2371, 0.7664], ["O", 0.9956, 0.9288, 0.2712], ["Al", 0.6063, 0.1611, 0.674], ["O", 0.5372, 0.9112, 0.4505], ["O", 0.8415, 0.543, 0.4101], ["O", 0.1899, 0.4297, 0.3208], ["O", 0.0939, 0.2758, 0.5114], ["Al", 0.322, 0.5456, 0.4607], ["O", 0.1645, 0.4365, 0.4316], ["Al", 0.3093, 0.4737, 0.6422], ["O", 0.5923, 0.957, 0.8262], ["Al", 0.4797, 0.0152, 0.551], ["O", 0.926, 0.2878, 0.8076], ["O", 0.2754, 0.0089, 0.7467], ["Al", 0.5655, 0.5664, 0.447], ["O", 0.1837, 0.7357, 0.7465], ["O", 0.708, 0.7379, 0.2391], ["O", 0.5045, 0.7992, 0.7553], ["Al", 0.4382, 0.1824, 0.7508], ["Al", 0.691, 0.494, 0.7879], ["O", 0.472, 0.319, 0.5731], ["O", 0.5591, 0.8262, 0.3513], ["Al", 0.9751, 0.6336, 0.458], ["O", 0.643, 0.2408, 0.4265], ["Al", 0.1567, 0.015, 0.7914], ["Al", 0.976, 0.4979, 0.5606], ["O", 0.0028, 0.8034, 0.7026], ["O", 0.3279, 0.7879, 0.842], ["Al", 0.6685, 0.1114, 0.4492], ["O", 0.0297, 0.6141, 0.8398], ["O", 0.4117, 0.5971, 0.5905], ["O", 0.3221, 0.3287, 0.3789], ["Al", 0.5744, 0.9783, 0.753], ["O", 0.9741, 0.7982, 0.3938], ["Al", 0.5944, 0.6837, 0.6032], ["O", 0.1153, 0.8631, 0.8264], ["O", 0.9731, 0.6819, 0.3073], ["O", 0.2582, 0.5678, 0.6779], ["Al", 0.881, 0.8262, 0.4433], ["O", 0.4705, 0.5178, 0.3001], ["Al", 0.02, 0.3621, 0.4744], ["Al", 0.3774, 0.9234, 0.6367], ["O", 0.6361, 0.1175, 0.5172], ["Al", 0.3169, 0.6711, 0.5639], ["H", 0.9701, 0.6106, 0.2867], ["H", 0.2343, 0.8258, 0.2186], ["H", 0.4073, 0.1244, 0.2186], ["H", 0.0491, 0.0248, 0.2649], ["H", 0.6007, 0.523, 0.869], ["H", 0.5737, 0.0105, 0.8495], ["H", 0.2861, 0.2583, 0.8067], ["H", 0.849, 0.7631, 0.918]]}, "definitions": "The barrier for holes is the channel's valence edge less the insulator's, and that for electrons is the insulator's conduction edge less the channel's. By our own rule, the glass's valence edge passes over one filled level for every 20 anions, which in oxides usually puts it 0.2 to 0.7 eV under the highest, and with nitrogen can put it further. Its conduction edge passes over up to as many empty levels that are spread over fewer than ten atoms.", "run_times": ["r²SCAN and HSE06 on the channel in our DFT code, 2 runs (3 to 12 atoms): 24 to 45 s each on 16 vCPUs (AMD EPYC, Intel Xeon).", "melt, quench and vibrations of the glass with PET-MAD, 6 runs (125 atoms): 1,840 to 2,189 s each on 4 vCPUs (Intel Xeon).", "r²SCAN relaxation of the glass in our DFT code, 6 runs (125 atoms): 111 to 282 s each on 16 vCPUs (AMD EPYC, Intel Xeon).", "levels of the glass in our DFT code, once with HSE06 and twice with dielectric-dependent PBE0, 6 runs (125 atoms): 141 to 354 s each on 16 vCPUs (AMD EPYC, Intel Xeon).", "melt and quench of the film with PET-MAD, 16 runs (157 atoms): 1,715 to 5,771 s each on 4 vCPUs (AMD EPYC).", "relaxation of the sheet on the film with PET-MAD and D3, 16 runs (193 atoms): 597 to 921 s each on 4 vCPUs (AMD EPYC).", "r²SCAN+rVV10 relaxation of the stack in our DFT code, 16 runs (193 atoms): 70 to 779 s each on 16 vCPUs (AMD EPYC, Intel Xeon)."]}